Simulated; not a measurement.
{"formula": "LaGa2Al2", "space_group": "I4/mmm", "property": "Raman spectrum", "method": {"name": "harmonic modes at Γ, from force constants by perturbation theory in r²SCAN", "program": "The DFT code, with our own scripts for the modes and their symmetries", "known_error": "In our tests on 8 metals, half of 23 measured Raman lines were met within 2.1%, but three were 13 to 15% off."}, "notes": ["The lines' areas aren't calculated.", "The k-points can move a metal's low modes far: in our tests a denser mesh raised one by half in one metal, and made a large imaginary one real in another."], "caution": "Some of these results are doubtful; see the notes after them.", "structure": {"cell": {"a": 4.265, "c": 11.145}, "sites": [["La", "2a", 0, 0, 0], ["Ga", "4e", 0, 0, 0.386], ["Al", "4d", 0, 0.5, 0.25]], "relaxed_in": "r²SCAN", "starting_structure": "a calculated one from the Materials Project"}, "values": {"lines_allowed_by_symmetry": 4, "strongest_line_cm-1": null, "strongest_line_percent_of_area": null, "strongest_line_efficiency_1e-9_per_cm_per_sr": null, "total_efficiency_1e-9_per_cm_per_sr": null, "lines": [{"frequency_cm-1": 91, "symmetry": "Eg", "kinetic_energy_and_motion": "Ga 81%, Al 19%"}, {"frequency_cm-1": 213, "symmetry": "A1g", "kinetic_energy_and_motion": "Ga 100%"}, {"frequency_cm-1": 235, "symmetry": "B1g", "kinetic_energy_and_motion": "Al 100%"}, {"frequency_cm-1": 280, "symmetry": "Eg", "kinetic_energy_and_motion": "Al 81%, Ga 19%"}], "optical_modes_by_where_symmetry_allows_them": {"Raman": "A1g + B1g + 2Eg", "infrared": "2A2u + 2Eu"}}, "ground_state": {"method": "r²SCAN", "program": "dft", "energy_above_hull_meV_per_atom": 0, "magnetic_order": "none"}, "notes_on_the_results": {"notes": ["In r²SCAN the crystal has no gap, so any laser would be in resonance.", "A separate calculation of its harmonic spectrum, by frozen waves, found no imaginary mode at its own wavevectors."]}, "run_times": {"this_property": ["r²SCAN DFPT Γ-point phonons with their ground state (5 atoms, 864 k-points): 81 s on 16 vCPUs (AMD EPYC)."]}}